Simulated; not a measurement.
{"formula": "Sr3AuAl3Si2", "space_group": "P-62m", "property": "Bader charges", "method": {"name": "r²SCAN, with Bader's analysis of the density", "program": "our DFT code", "known_error": "In our tests on over 100 crystals, our DFT code's and VASP's mean charges of an element differed by 0.01 e in the median, and by about 0.3 e at most, in perchlorates, where our DFT code's match a calculation with all the electrons."}, "notes": ["A Bader charge is not an oxidation state: in a salt it's usually smaller, and in an alloy it also counts how the atoms share the space.", "Our own script averages the atoms' charges, and gives any maximum of the density on a bond between two like atoms of a non-metal or metalloid to those atoms.", "Electrons between the atoms, as in an electride, count as an atom's unless the density has a maximum there.", "The values leave out spin–orbit coupling."], "structure": {"cell": {"a": 7.218, "c": 4.578}, "sites": [["Sr", "3f", 0.4268, 0, 0], ["Au", "1a", 0, 0, 0], ["Al", "3g", 0.7645, 0, 0.5], ["Si", "2d", "1/3", "2/3", 0.5]], "relaxed_in": "r²SCAN", "starting_structure": "a calculated one from the Alexandria database"}, "values": {"mean_charges_e": {"Sr": 1.3, "Au": -2.35, "Al": 0.74, "Si": -1.88}, "mean_basin_volumes_Å3": {"Sr": 18.3, "Au": 35.0, "Al": 16.7, "Si": 33.3}}, "ground_state": {"method": "r²SCAN", "program": "our DFT code", "energy_above_hull_meV_per_atom": 89, "magnetic_order": "none"}, "run_times": {"this_property": ["Our DFT code, r²SCAN single point with Bader charges (9 atoms, 539 k-points): 23 s on 4 vCPUs (AMD EPYC)."]}}